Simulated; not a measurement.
{"formula": "Sb5O7I", "space_group": "P2_1/c", "property": "the gap in a hybrid made for molecules, with unscreened exchange at long range", "method": {"name": "a long-range corrected hybrid, starting from the crystal as relaxed in r²SCAN+rVV10", "program": "dft", "settings": {"hybrid": "CAM-B3LYP"}, "run_in": "CAM-B3LYP", "as_run": ["The DFT code calculated the crystal as relaxed in r²SCAN+rVV10, with no atom moved, in CAM-B3LYP, which has 19% exact exchange at short range and 65% at long range, with parameters fitted to molecules."], "in_general": "CAM-B3LYP (Yanai et al., 2004) and LC-ωPBE (Vydrov and Scuseria, 2006) lack a crystal's screening. Spin–orbit coupling and zero-point motion are left out. Allowing for those, in our tests CAM-B3LYP's gaps were 1 to 3 eV too wide in semiconductors and main-group oxides, and LC-ωPBE's 4 to 5, reaching 5 and 7 with partly filled d shells. CAM-B3LYP was within about 1 eV in alkali halides and alkaline-earth fluorides. The DFT code gives the levels and the moments. Our own scripts find the band edges, taking levels between the k-mesh's points from a like hybrid of shorter range.", "caveats": ["Spin–orbit coupling, which is left out, may narrow this gap. In our tests on 207 iodides, pooled over methods from PBE and r²SCAN to hybrids and G₀W₀, it took 0.2 eV off the gap in the median, and up to 0.5."]}, "notes": ["The DFT code calculated the crystal as relaxed in r²SCAN+rVV10, with no atom moved, in CAM-B3LYP, which has 19% exact exchange at short range and 65% at long range, with parameters fitted to molecules."], "values": {"band_gap_by_CAM-B3LYP_in_eV": 6.37}, "structure": {"cell": {"a": 6.77, "b": 12.652, "c": 13.475, "beta": 121.19}, "sites": [["Sb", "4e", 0.0424, 0.2363, 0.0963], ["Sb", "4e", 0.3268, 0.241, 0.4332], ["Sb", "4e", 0.3263, 0.5506, 0.0814], ["Sb", "4e", 0.3308, 0.548, 0.5721], ["Sb", "4e", 0.3441, 0.7438, 0.2581], ["O", "4e", 0.0189, 0.6116, 0.5025], ["O", "4e", 0.102, 0.6709, 0.0418], ["O", "4e", 0.3383, 0.2479, 0.5869], ["O", "4e", 0.3964, 0.6681, 0.4948], ["O", "4e", 0.4578, 0.633, 0.7147], ["O", "4e", 0.4754, 0.6164, 0.004], ["O", "4e", 0.4804, 0.1383, 0.2766], ["I", "4e", 0.0318, 0.0051, 0.7446]], "relaxed_in": "r²SCAN+rVV10", "starting_structure": "a measured one from the Crystallography Open Database"}, "notes_on_the_results": {"notes": ["Band gap (CAM-B3LYP): 6.37 eV, direct, at Γ. The conduction bands are as low at the zone-boundary point k = (0.5, 0, −1), to within 0.01 eV. Spin–orbit coupling, which is left out, may narrow this gap. In our tests on 207 iodides, pooled over methods from PBE and r²SCAN to hybrids and G₀W₀, it took 0.2 eV off the gap in the median, and up to 0.5. r²SCAN+rVV10's own gap is 2.98 eV, and direct. Here k is in the reciprocal axes of the conventional cell."]}, "run_times": {"this_calculation": ["CAM-B3LYP single point (52 atoms, 6 k-points): 3.4 min on 32 vCPUs (AMD EPYC).", "The DFT code, double-range-separated hybrid single point with band energies (52 atoms, 6 k-points, bands at 7 k-points): 9.7 min on 32 vCPUs (Intel Xeon).", "Together these used 7.0 vCPU-hours."]}}